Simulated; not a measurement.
{"series": "Permittivity and gap: perovskite CaTiO₃ with 6 Sr for Ca in 8 formula units, made neutral, with its cations in a quasi-random order, stress-free", "what_changes": "what makes it neutral", "about": "These values are gathered from the members' own records, and the series may have further members that aren't given here. A pair of members is compared in the methods that have both. The methods disagree on it if two put it in opposite orders, each by more than any stated margin, and it's otherwise too close to tell if one is within that margin. Signs are counted likewise. A percentage is null where the mean size is within the margin. Agreement between methods doesn't show that they're right.", "quantities": [{"quantity": "1000 over the mean static permittivity", "methods_and_checks": ["DFT in VASP at 0 K, in small ordered cells, from structures that the learned potential PET-MAD proposed. Each functional has its own relaxations. A ferroelectric cell's permittivity is that of one frozen domain. So a dopant or strain that makes it more polar can lower it here, and yet raise it at room temperature, by bringing the Curie point nearer. No such permittivity has a check against measurements. Of the checks against measurements that bear on such cells, r²SCAN+rVV10 passed 2 and missed 1, as the members' records say. It missed the check of changes with doping and alloying. A doped cell is one arrangement in one shape of cell, either of which can decide the sign of a change. Undoped CaTiO₃'s permittivity in r²SCAN+rVV10 is about 290 to 590 along its axes, against a measured 170 at room temperature (quoted by Železný and others)."], "members": [{"member": "6 Hf for Ti", "note": "As the cell repeats, its remaining Ca and Ti atoms form endless rows of sites under 4 Å apart. Its own record lists a doubt."}, {"member": "6 Zr for Ti", "note": "As the cell repeats, its remaining Ca and Ti atoms form endless rows of sites under 4 Å apart. Its own record lists a doubt."}]}, {"quantity": "the permittivity between fields of ±1 MV/cm along the most polarisable axis", "methods_and_checks": ["DFT in VASP at 0 K, in small ordered cells, from structures that the learned potential PET-MAD proposed. Each functional has its own relaxations. For such cells it has no check against measurements. A doped cell is one arrangement in one shape of cell, either of which can decide the sign of a change."], "members": [{"member": "6 Hf for Ti", "note": "As the cell repeats, its remaining Ca and Ti atoms form endless rows of sites under 4 Å apart. Its own record lists a doubt."}, {"member": "6 Zr for Ti", "note": "As the cell repeats, its remaining Ca and Ti atoms form endless rows of sites under 4 Å apart. Its own record lists a doubt."}]}, {"quantity": "the gap, in eV", "methods_and_checks": ["DFT in VASP at 0 K, in small ordered cells, from structures that the learned potential PET-MAD proposed. Each functional has its own relaxations, but for the hybrids and any G₀W₀, which are on the r²SCAN+rVV10 structures. Of the checks against measurements that bear on such cells, HSE06 passed 1 and missed none, as the members' records say. A doped cell is one arrangement in one shape of cell, either of which can decide the sign of a change."], "members": [{"member": "6 Hf for Ti", "note": "As the cell repeats, its remaining Ca and Ti atoms form endless rows of sites under 4 Å apart. Its own record lists a doubt.", "r²SCAN+rVV10": 3.52, "PBEsol": 3.13, "LDA": 3.07, "HSE06": 4.7, "dielectric-dependent hybrid": 5.09}, {"member": "6 Zr for Ti", "note": "As the cell repeats, its remaining Ca and Ti atoms form endless rows of sites under 4 Å apart. Its own record lists a doubt.", "r²SCAN+rVV10": 3.53, "PBEsol": 3.11, "LDA": 3.08, "HSE06": 4.69, "dielectric-dependent hybrid": 5.01}], "agreement": {"margin": 0.02, "all methods": {"on_each_member's_sign": {"agree": 2, "disagree": 0}, "on_each_pair's_order": {"agree": 0, "disagree": 0, "too_close_to_tell": 1}}, "PBEsol against r²SCAN+rVV10": {"on_each_member's_sign": {"agree": 2, "disagree": 0}, "on_each_pair's_order": {"agree": 0, "disagree": 0, "too_close_to_tell": 1}, "mean_difference": -0.405, "mean_absolute_difference_as_percent_of_the_mean_size": 11.5, "mean_absolute_difference_in_changes_between_members_as_percent_of_their_mean_size": null}, "LDA against r²SCAN+rVV10": {"on_each_member's_sign": {"agree": 2, "disagree": 0}, "on_each_pair's_order": {"agree": 0, "disagree": 0, "too_close_to_tell": 1}, "mean_difference": -0.45, "mean_absolute_difference_as_percent_of_the_mean_size": 12.8, "mean_absolute_difference_in_changes_between_members_as_percent_of_their_mean_size": null}, "HSE06 against r²SCAN+rVV10": {"on_each_member's_sign": {"agree": 2, "disagree": 0}, "on_each_pair's_order": {"agree": 0, "disagree": 0, "too_close_to_tell": 1}, "mean_difference": 1.17, "mean_absolute_difference_as_percent_of_the_mean_size": 33.2, "mean_absolute_difference_in_changes_between_members_as_percent_of_their_mean_size": null}, "dielectric-dependent hybrid against r²SCAN+rVV10": {"on_each_member's_sign": {"agree": 2, "disagree": 0}, "on_each_pair's_order": {"agree": 0, "disagree": 0, "too_close_to_tell": 1}, "mean_difference": 1.52, "mean_absolute_difference_as_percent_of_the_mean_size": 43.3, "mean_absolute_difference_in_changes_between_members_as_percent_of_their_mean_size": null}}}]}